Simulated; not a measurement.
{"what": "The passage of one Zr atom through monolayer 1T-HfS₂ with two S vacancies, one in each face and as close as they can be.", "series": ["Metals through monolayer 1T-HfS₂ with two S vacancies, one in each face and as close as they can be (the metal changes)", "Zr through openings in monolayer 1T-HfS₂ (the opening changes)", "Zr through sheets with two chalcogen vacancies, one in each face and as close as they can be (the sheet changes)"], "method": "Plane-wave PAW DFT in our DFT code, with a smooth cutoff about 330 eV, Gaussian smearing of 0.01 eV, a dipole correction and a search for lower electronic states at each minimum and top. Structures, and every value that names no other method, are from r²SCAN+rVV10 on Γ alone, at its own lattice constant. The values of HSE06+rVV10, rev-vdW-DF2, RPBE are single points at those structures, and not their own minima or saddles. HSE06's rVV10 has our DFT code's own fitted damping. RPBE has no dispersion. Each value under energies includes the change that r²SCAN+rVV10 gave on a Γ-centred 3×3 k-mesh. The periodic cell is neutral, with one guest, and the sheet free-standing, with no substrate, metal film or field. Energies are static, with no zero-point or thermal terms, and with collinear spin and no spin–orbit coupling.", "search": "The learned potential PET-MAD-S 1.6 proposed the structures: it dropped the atom on up to ten spots of each face (or of one, where they're alike) and put it at 16 random places in the sheet, all within 3.4 Å of the defect's middle, and relaxed 15 ways through, of which 3 had their minima relaxed in DFT. The minima and tops given here were then relaxed in r²SCAN+rVV10, with every atom free and the cell fixed, the tops by a climbing elastic band. The atom was also dropped into the widest channel in r²SCAN+rVV10 itself. The path is the lowest over all those hops, which may be joined through copies by symmetry. Hops that looked far lower than the highest weren't climbed. No path was tried on which the atom stays behind in place of one of the sheet's, so a lower route may exist. Bands were split at their relaxed dips, which then count as stops. The landings and the path were chosen on the coarser k-mesh. In choosing the deepest minimum, one more within 0.15 eV of the lowest was also compared on the finer one.", "lab_check": "The barriers are unchecked, as we found no measured one for a metal's passage through a known opening. Against related measurements, mostly on supported sheets or bulk crystals, r²SCAN+rVV10 missed two of our marks. Taking a top under the free atom's energy plus 0.3 eV as passable, it gave 4 of 5 reported outcomes (3 of them inferred with DFT's help), but not the only one that was blocked, Au at bilayer silica. For K on graphene it gave a binding 46% (0.46 eV) stronger, and a height just over 7% lower, than those on graphite, against marks of 25% and 7%. It met our marks on 6 bond lengths in graphene's holes (1.2% off on average; 4 are EXAFS fits of N-doped carbon powders) and on adatoms' sites and magnetism (5 of 6 right, but not Co's site).", "known_errors": "The search can miss a lower path or minimum. A second one, with other random starts and twice the effort, moved 5 of 58 random cases' barriers by over 0.1 eV: one down by 0.4 eV (53%), and four up by 8 to 14%. Another learned potential led DFT to a barrier over 0.1 eV lower in 2 of 27 (by 4 to 5%), and to such a deeper minimum in 1 of 28 (by 7% of its binding). Cells about twice as large moved 10 barriers by 0.05 eV on average (1.5% of their mean, but 45% of the smallest), and their binding energies by up to 7%, though the cases that depend most on the k-mesh weren't among them. In 4 cases VASP, on the same structures, differed by up to 0.02 eV in the barrier (at most 8%) and up to 0.13 eV in the binding energy (29% of that one).", "definitions": "A minimum counts if the guest has pulled none of the sheet's atoms from its place and lies within 4.2 Å of the defect's axis, or else only where no other was found. A landing is the lowest such one that an atom dropped from that side relaxed into, which can lie within the sheet, or at which the proposed paths stopped at over 1.9 Å from the middle on that side, if the way from there has the same top. A barrier is the path's top over that landing, so it leaves out the energy to get away again afterwards. The binding energy is the free atom's and the empty sheet's, less that of the deepest minimum that counts, which needn't lie on the path. A height is over the sheet's middle plane, as that lies about the atom. The solid metal is hcp Zr. A stop at which one of the sheet's atoms has crossed to the other face is no landing.", "doubts": ["Some of these results are doubtful; see the notes after them."], "empty_sheet": {"cell": "Hf16S30", "unstrained_lattice_constant_A": 3.633, "faces_are_alike": true, "widest_straight_channel_radius_to_the_nuclei_A": 2.2, "cell_moment_muB": {"r²SCAN+rVV10": 2.0, "HSE06+rVV10": 2.0, "rev-vdW-DF2": 2.0, "RPBE": 2.0}, "about_the_moments": "On the finer k-mesh r²SCAN+rVV10 gives the cell 1.78 μB, so these moments, and the splitting of any levels, come partly from the coarser one.", "highest_filled_and_lowest_empty_level_from_the_upper_vacuum_eV": {"r²SCAN+rVV10": [-5.05, -4.95], "HSE06+rVV10": [-5.07, -4.81]}, "about": "This is the lowest form that was found from starts near the plain cut. One whose atoms have hopped to other sites could be lower.", "largest_move_as_the_opening_relaxed_A": 0.38}, "free_atom_moment_muB": {"r²SCAN+rVV10": 4.0, "HSE06+rVV10": 4.0, "rev-vdW-DF2": 2.0, "RPBE": 2.0}, "outcome": "A trap lies on the path, out of which the atom has to climb about 2.2 eV in r²SCAN+rVV10, more than the barrier from above.", "energies": {"barrier_from_above_eV": {"r²SCAN+rVV10": 1.87, "HSE06+rVV10": 1.89, "rev-vdW-DF2": 1.41, "RPBE": 1.52}, "top_over_the_free_atom_eV": {"r²SCAN+rVV10": -3.49, "HSE06+rVV10": -3.82, "rev-vdW-DF2": -4.25, "RPBE": -3.43}, "top_over_the_deepest_minimum_eV": {"r²SCAN+rVV10": 2.02, "HSE06+rVV10": 2.15, "rev-vdW-DF2": 1.58, "RPBE": 1.7}, "top_over_the_solid_metal_eV": {"r²SCAN+rVV10": 2.47}, "deepest_minimum_over_an_adatom_on_the_perfect_sheet_eV": {"HSE06+rVV10": -0.97, "rev-vdW-DF2": -0.43, "RPBE": -0.51}, "top_over_an_adatom_on_the_perfect_sheet_eV": {"r²SCAN+rVV10": 1.29, "HSE06+rVV10": 1.18, "rev-vdW-DF2": 1.15, "RPBE": 1.19}}, "landing_from_above": {"height_A": 2.03, "nearest_neighbours_A": {"S": [2.47, 2.47], "Hf": [2.96, 2.96, 3.27]}, "guest_hirshfeld_moment_muB": 0.37, "guest_bader_charge_e": 0.73, "largest_move_of_a_sheet_atom_A": 0.22, "cell_moment_muB": {"r²SCAN+rVV10": 2.0, "HSE06+rVV10": 2.0, "rev-vdW-DF2": 0.0, "RPBE": 0.0}, "about_the_moments": "On the finer k-mesh r²SCAN+rVV10 gives the cell 1.56 μB, so these moments, and the splitting of any levels, come partly from the coarser one.", "highest_filled_and_lowest_empty_level_from_the_upper_vacuum_eV": {"r²SCAN+rVV10": [-4.61, -4.45], "HSE06+rVV10": [-4.64, -4.31]}}, "deepest_minimum": {"height_A": -2.5, "nearest_neighbours_A": {"S": [2.42, 2.43, 2.43], "Hf": [3.1, 3.1, 3.19]}, "guest_hirshfeld_moment_muB": 0.06, "guest_bader_charge_e": 1.36, "sheet_bonds_opened": ["Hf–S from 2.61 to 4.53 Å"], "sheet_bonds_made": ["Hf–S from 4.55 to 2.60 Å"], "largest_move_of_a_sheet_atom_A": 3.5, "cell_moment_muB": {"r²SCAN+rVV10": 2.0, "HSE06+rVV10": 2.0, "rev-vdW-DF2": 2.0, "RPBE": 2.0}, "highest_filled_and_lowest_empty_level_from_the_upper_vacuum_eV": {"r²SCAN+rVV10": [-5.48, -4.9], "HSE06+rVV10": [-5.6, -4.75]}}, "top_of_the_path": {"height_A": 0.58, "nearest_neighbours_A": {"S": [2.44, 2.5, 2.56, 2.64], "Hf": [3.01, 3.3, 3.32, 3.67]}, "guest_hirshfeld_moment_muB": 0.46, "guest_bader_charge_e": 1.61, "sheet_bonds_opened": ["Hf–S from 2.49 to 5.24 Å", "Hf–S from 2.61 to 4.33 Å"], "sheet_bonds_made": ["Hf–S from 4.55 to 2.65 Å", "Hf–S from 4.24 to 2.59 Å"], "largest_move_of_a_sheet_atom_A": 1.79, "cell_moment_muB": {"r²SCAN+rVV10": 2.0, "HSE06+rVV10": 2.0, "rev-vdW-DF2": 2.0, "RPBE": 2.0}, "about_the_moments": "On the finer k-mesh r²SCAN+rVV10 gives the cell 1.78 μB, so these moments, and the splitting of any levels, come partly from the coarser one.", "highest_filled_and_lowest_empty_level_from_the_upper_vacuum_eV": {"r²SCAN+rVV10": [-4.87, -4.68], "HSE06+rVV10": [-4.94, -4.55]}, "energy_of_bending_the_sheet_alone_eV": 3.32}, "lower_minimum_away_from_the_opening": {"under_the_deepest_that_counts_eV": 0.25, "height_A": 2.48, "from_the_axis_A": 4.57, "nearest_neighbours_A": {"S": [2.42, 2.44, 2.44], "Hf": [3.1, 3.13, 3.21]}}, "path": {"about": "From above to below, in r²SCAN+rVV10, without the finer mesh. Energies count from the landing from above, and the images' include the smearing's entropy.", "steps": [{"minimum_eV": 0.0, "height_A": 2.03, "nearest_neighbours_A": {"S": [2.47, 2.47], "Hf": [2.96, 2.96, 3.27]}}, {"hop": "a copy of another by symmetry", "top_eV": 0.61, "images_height_A": [2.03, 1.95, 1.95, 2.11, 2.21, 2.36], "images_eV": [0.01, 0.11, 0.39, 0.61, 0.29, 0.02], "images_cell_moment_muB": [0.0, 0.0, 0.0, 0.0, 0.0, 0.0]}, {"minimum_eV": 0.02, "height_A": 2.36, "nearest_neighbours_A": {"S": [2.45, 2.45], "Hf": [2.89, 3.01, 3.32]}}, {"hop": "a copy of another by symmetry", "top_eV": 0.73, "images_height_A": [2.36, 2.33, 2.35, 1.92, 2.3, 2.46, 2.5], "images_eV": [0.02, 0.73, 0.49, 0.39, 0.24, 0.03, -0.35], "images_cell_moment_muB": [0.0, 0.0, 0.0, 0.0, 2.0, 2.0, 2.0]}, {"minimum_eV": -0.35, "height_A": 2.5, "nearest_neighbours_A": {"S": [2.42, 2.43, 2.43], "Hf": [3.1, 3.1, 3.19]}}, {"hop": "a copy of another by symmetry", "top_eV": 1.38, "images_height_A": [2.5, 2.47, 2.28, 1.81, 1.53, 1.4, 1.43, 2.09, 2.35], "images_eV": [-0.35, 0.03, 0.26, 0.98, 1.38, 1.13, 1.11, 0.33, -0.28], "images_cell_moment_muB": [2.0, 2.0, 2.0, 0.0, 2.0, 2.0, 2.0, 2.0, 2.0]}, {"minimum_eV": -0.28, "height_A": 2.35, "nearest_neighbours_A": {"S": [2.43, 2.43, 2.44], "Hf": [3.06, 3.09, 3.09]}}, {"hop": "a copy of another by symmetry", "top_eV": 1.39, "images_height_A": [2.35, 2.25, 1.99, 1.5, 1.39, 1.39, 1.4], "images_eV": [-0.28, -0.05, 0.61, 1.09, 1.16, 1.39, 1.15], "images_cell_moment_muB": [2.0, 2.0, 2.0, 2.0, 2.0, 0.0, 0.0]}, {"minimum_eV": 1.12, "height_A": 1.4, "nearest_neighbours_A": {"S": [2.48, 2.69, 2.7, 2.74], "Hf": [2.9, 3.12, 3.25]}}, {"hop": "a copy of another by symmetry", "top_eV": 1.56, "images_height_A": [1.41, 1.39, 0.89, 0.57], "images_eV": [1.13, 1.4, 1.56, 0.97], "images_cell_moment_muB": [2.0, 2.0, 2.0, 2.0]}, {"minimum_eV": 0.97, "height_A": 0.57, "nearest_neighbours_A": {"S": [2.53, 2.54, 2.61, 2.63, 2.67], "Hf": [3.08, 3.21, 3.4, 3.63]}}, {"hop": "a copy of another by symmetry", "top_eV": 1.6, "images_height_A": [0.57, 0.65, 0.58, 0.46, 0.24, -0.16, -0.56, -0.15], "images_eV": [0.97, 1.26, 1.6, 1.35, 1.26, 1.01, 1.02, 1.01], "images_cell_moment_muB": [2.0, 2.0, 2.0, 2.0, 2.0, 0.0, 2.0, 0.0]}, {"minimum_eV": 1.01, "height_A": -0.15, "nearest_neighbours_A": {"S": [2.47, 2.5, 2.54, 2.6], "Hf": [3.12, 3.31, 3.39, 3.57]}}, {"hop": "a copy of another by symmetry", "top_eV": 1.55, "images_height_A": [-0.15, -0.48, -0.42, -0.82, -1.31, -1.52, -1.54], "images_eV": [1.01, 1.04, 1.33, 1.55, 1.24, 0.97, 0.67], "images_cell_moment_muB": [0.0, 0.0, 0.0, 2.0, 2.0, 2.0, 2.0]}, {"minimum_eV": 0.67, "height_A": -1.54, "nearest_neighbours_A": {"S": [2.51, 2.65, 2.65, 2.85], "Hf": [2.88, 2.94, 3.35]}}, {"hop": "a copy of another by symmetry", "top_eV": 1.14, "images_height_A": [-1.54, -1.96, -2.28, -2.39, -2.38, -2.32], "images_eV": [0.67, 1.14, 0.75, 0.56, 0.24, -0.08], "images_cell_moment_muB": [2.0, 2.0, 0.0, 0.0, 0.0, 0.0]}, {"minimum_eV": -0.08, "height_A": -2.32, "nearest_neighbours_A": {"S": [2.44, 2.47], "Hf": [2.95, 2.96, 3.31]}}, {"hop": "not climbed, as it looked far lower than the highest"}, {"minimum_eV": -0.6, "height_A": -2.48, "nearest_neighbours_A": {"S": [2.42, 2.44, 2.44], "Hf": [3.1, 3.13, 3.21]}}, {"hop": "a copy of another by symmetry", "top_eV": 1.31, "images_height_A": [-2.48, -2.4, -2.29, -2.41, -2.7], "images_eV": [-0.6, 0.19, 1.31, 1.19, 1.01], "images_cell_moment_muB": [0.0, 0.0, 0.0, 2.0, 2.0]}, {"minimum_eV": 1.01, "height_A": -2.7, "nearest_neighbours_A": {"S": [2.44, 2.44, 2.46], "Hf": [2.76]}}, {"hop": "a copy of another by symmetry", "top_eV": 1.6, "images_height_A": [-2.7, -2.66, -2.56, -2.41, -2.16, -2.03], "images_eV": [1.01, 1.16, 1.6, 0.88, 0.13, 0.0], "images_cell_moment_muB": [2.0, 2.0, 2.0, 2.0, 2.0, 2.0]}, {"minimum_eV": 0.0, "height_A": -2.03, "nearest_neighbours_A": {"S": [2.47, 2.47], "Hf": [2.96, 2.96, 3.27]}}], "crosses_this_far_from_the_axis_A": 3.3, "higher_paths_tops_eV": [1.88, 1.9]}, "structures": {"about": "Cartesian positions in Å, from r²SCAN+rVV10, of the guest and of 24 of the sheet's atoms about its way.", "cell": [[14.533, 0.0, 0.0], [-7.267, 12.586, 0.0], [0.0, 0.0, 17.0]], "empty": ["Hf -1.06 1.83 0.00", "S -0.89 3.70 1.48", "S -2.76 2.62 -1.48", "Hf 2.77 -4.80 0.00", "Hf 1.06 -1.83 0.00", "S 2.75 -2.62 1.48", "S 0.89 -3.70 -1.48", "Hf 2.98 1.72 -0.24", "S 4.49 0.56 1.36", "S 2.60 -0.50 -1.38", "Hf 0.92 4.74 -0.04", "S 2.73 3.61 1.36", "S 0.87 2.50 -1.38", "Hf 4.57 -1.57 -0.05", "S 4.53 -3.67 -1.47", "Hf 6.44 1.58 0.04", "S 6.36 -0.50 -1.50", "Hf 4.59 4.79 0.04", "S 6.36 3.67 1.48", "S 4.68 2.70 -1.57", "S 2.75 5.76 -1.50", "S -2.60 0.50 1.38", "Hf -2.97 -1.72 0.24", "S -0.87 -2.50 1.38"], "landing_from_above": ["Zr -0.43 -0.25 2.02", "Hf -0.96 1.70 -0.15", "S -0.86 3.58 1.40", "S -2.81 2.63 -1.48", "Hf 2.71 -4.77 0.01", "Hf 0.99 -1.68 -0.15", "S 2.67 -2.54 1.40", "S 0.87 -3.75 -1.48", "Hf 2.85 1.65 -0.18", "S 4.45 0.53 1.38", "S 2.68 -0.51 -1.51", "Hf 0.92 4.75 -0.06", "S 2.68 3.59 1.38", "S 0.90 2.58 -1.51", "Hf 4.57 -1.58 -0.06", "S 4.52 -3.68 -1.46", "Hf 6.43 1.57 0.05", "S 6.39 -0.50 -1.45", "Hf 4.57 4.78 0.05", "S 6.36 3.67 1.49", "S 4.61 2.66 -1.48", "S 2.76 5.78 -1.45", "S -2.69 0.61 1.49", "Hf -2.82 -1.63 0.25", "S -0.82 -2.63 1.49"], "deepest_minimum": ["Zr -0.95 -2.68 -2.45", "Hf -0.95 1.66 -0.23", "S -0.95 3.48 1.46", "S -2.79 2.67 -1.45", "Hf 2.65 -4.67 0.17", "Hf 0.78 -1.68 -0.08", "S 2.63 -2.51 1.50", "S 0.97 -3.77 -1.44", "Hf 2.82 1.66 -0.16", "S 4.42 0.57 1.45", "S 2.65 -0.51 -1.41", "Hf 0.89 4.78 0.15", "S 2.66 3.57 1.49", "S 0.90 2.67 -1.45", "Hf 4.47 -1.59 0.05", "S 4.51 -3.69 -1.33", "Hf 6.32 1.57 0.11", "S 6.32 -0.49 -1.35", "Hf 4.52 4.83 0.19", "S 6.32 3.67 1.56", "S 4.58 2.72 -1.41", "S 2.68 5.77 -1.29", "S -0.95 -0.42 -1.56", "Hf -2.68 -1.68 -0.08", "S -0.95 -2.48 1.56"], "top_of_the_path": ["Zr 3.31 1.21 0.88", "Hf -0.81 2.04 -0.72", "S -0.89 3.64 1.06", "S -2.91 2.77 -1.74", "Hf 2.72 -4.71 0.13", "Hf 0.73 -1.71 0.24", "S 2.59 -2.38 1.60", "S 0.87 -3.51 -1.30", "Hf 2.44 2.94 -1.43", "S 5.14 0.26 2.18", "S 1.37 0.53 -0.78", "Hf 0.63 4.95 -0.43", "S 2.50 3.57 1.07", "S 0.30 3.30 -2.54", "Hf 4.85 -1.69 0.52", "S 4.47 -3.44 -1.21", "Hf 6.59 1.48 0.46", "S 6.40 -0.61 -1.10", "Hf 4.72 4.52 0.15", "S 6.53 3.65 1.73", "S 4.73 2.19 -1.02", "S 2.88 5.49 -1.53", "S -1.91 0.28 0.65", "Hf -2.89 -1.97 0.10", "S -0.98 -2.77 1.59"]}, "notes_on_the_results": {"doubts": ["The finer k-mesh moved r²SCAN+rVV10's barrier from 1.61 to 1.87 eV, so it probably depends on the cell's size too. On that mesh the guest leaves a band partly filled, which at this coverage costs an energy that a lone atom wouldn't pay."]}, "run_times": ["relaxation with r²SCAN+rVV10 in our DFT code (3 atoms): 8 s on 8 vCPUs (AMD EPYC).", "starting structures, relaxed by the learned potential PET-MAD-S 1.6 (46 atoms): 45 s on 4 vCPUs (AMD EPYC).", "r²SCAN+rVV10 relaxations in our DFT code, with searches for lower electronic states, 38 runs (46 to 47 atoms): 123 to 1,803 s each on 16 vCPUs (AMD EPYC, Intel Xeon).", "a search for resting places and paths, by the learned potential PET-MAD-S 1.6 (47 atoms): 917 s on 8 vCPUs (AMD EPYC).", "r²SCAN+rVV10 climbing elastic band in our DFT code, with a search for lower electronic states at its top, 17 runs (47 atoms): 680 to 2,150 s each on 16 vCPUs (AMD EPYC, AMD EPYC 9755, Intel Xeon, Intel Xeon 6975P-C).", "single points in our DFT code, with searches for lower electronic states, by r²SCAN+rVV10, rev-vdW-DF2, RPBE, 6 runs (1 to 47 atoms): 140 to 690 s each on 16 vCPUs (AMD EPYC, AMD EPYC 9755, Intel Xeon, Intel Xeon 6975P-C).", "HSE06+rVV10 single point in our DFT code, started from r²SCAN+rVV10's, with searches for lower electronic states, 3 runs (47 atoms): 27 to 50 s each on one H100.", "single points in our DFT code, with searches for lower electronic states, by r²SCAN+rVV10 (46 atoms): 282 s on 16 vCPUs (Intel Xeon).", "HSE06+rVV10 single point in our DFT code, started from r²SCAN+rVV10's, with searches for lower electronic states, 2 runs (1 to 46 atoms): 24 to 52 s each on one H200.", "r²SCAN+rVV10 single points of the free atom in our DFT code, from 2 starts of its spin, with searches for lower electronic states (1 atoms): 160 s on 8 vCPUs (Intel Xeon).", "rev-vdW-DF2 single points of the free atom in our DFT code, from 2 starts of its spin, with searches for lower electronic states (1 atoms): 64 s on 8 vCPUs (AMD EPYC).", "RPBE single points of the free atom in our DFT code, from 2 starts of its spin, with searches for lower electronic states (1 atoms): 135 s on 8 vCPUs (Intel Xeon).", "HSE06+rVV10 single points of the free atom in our DFT code, from 2 starts of its spin, with searches for lower electronic states (1 atoms): 110 s on 8 vCPUs (AMD EPYC).", "r²SCAN+rVV10 relaxation of the solid metal in our DFT code (2 atoms): 32 s on 8 vCPUs (Intel Xeon)."]}